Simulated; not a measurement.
{"formula": "C11H8N2", "space_group": "Fdd2", "property": "band gap", "method": {"name": "HSE06, without phonons or spin–orbit coupling, but for the values that name the coupling", "program": "dft", "known_error": ""}, "notes": ["HSE06's band edges were sought on its k-mesh, at points where the ground state's bands lie at or near their edges, and where its own levels pointed to a narrower gap. So a place that symmetry doesn't fix is usually taken from those bands, and is only rough.", "Coordinates of k are in the reciprocal axes of the conventional cell."], "structure": {"cell": {"a": 10.891, "b": 12.403, "c": 12.129}, "sites": [["C", "8a", 0, 0, 0], ["C", "8a", 0, 0, 0.117], ["C", "8a", 0, 0, 0.3465], ["C", "16b", 0.0567, 0.4716, 0.1361], ["C", "16b", 0.09, 0.4556, 0.0283], ["C", "16b", 0.1107, 0.4898, 0.675], ["C", "16b", 0.1106, 0.4903, 0.7888], ["H", "16b", 0.0536, 0.2324, 0.3804], ["H", "16b", 0.0531, 0.2338, 0.5828], ["H", "16b", 0.084, 0.1619, 0.7433], ["H", "16b", 0.1067, 0.4448, 0.2077], ["N", "8a", 0, 0, 0.4621], ["N", "8a", 0, 0, 0.9045]], "relaxed_in": "r²SCAN+rVV10", "starting_structure": "a measured one from the Crystallography Open Database"}, "values": {"band_gap_eV": 3.86, "gap_type": "indirect", "valence_top_at": "near k = (0.4, 0, 0)", "conduction_bottom_at": "near k = (0, 0.67, 0.4)", "least_direct_gap_eV": 3.91, "least_direct_gap_at": "near k = (0.4, 0, 0.13)", "band_gap_with_spin_orbit_eV": 3.86}, "ground_state": {"method": "r²SCAN+rVV10", "program": "dft", "energy_above_hull_meV_per_atom": 242, "band_gap_eV": 3.1, "magnetic_order": "none"}, "notes_on_the_results": {"notes": ["Spin–orbit coupling doesn't change the gap in r²SCAN on this structure, and so is taken not to change HSE06's.", "The remaining notes are on the crystal's structure and ground state.", "Its volume ends 5% smaller than in the measured structure from which it began. The calculation leaves out thermal and zero-point expansion."]}, "run_times": {"this_property": ["HSE06 single point with band energies (42 atoms, 16 k-points, bands at 4 k-points): 24 s on 16 vCPUs (AMD EPYC).", "r²SCAN single point (42 atoms, 3×3×3 k-mesh): 27 s on 4 vCPUs (Intel Xeon).", "r²SCAN single point (42 atoms, 5×5×5 k-mesh): 21 s on 16 vCPUs (Intel Xeon).", "r²SCAN single point with band energies, 3 runs (42 atoms, 3×3×3 k-mesh): from 10 s (bands at 18 k-points) to 50 s (bands at 50 k-points) on 16 vCPUs (Intel Xeon), summing to 71 s.", "r²SCAN+SOC single point with band energies (42 atoms, 3×3×3 k-mesh, with a search for the band edges over many further k-points): 88 s on 16 vCPUs (Intel Xeon).", "Together these used 56 vCPU-minutes.", "Of these, the runs added for a study of the band edges with spin–orbit coupling (methods run: r²SCAN, r²SCAN+SOC) used 50 vCPU-minutes.", "A calculation may also rest on runs that weren't added for it."]}}